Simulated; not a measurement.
{"fragment": "Ru(acac)(CO)2", "formula": "RuC7H7O4", "abbreviations": {"acac": "acetylacetonate, C5H7O2"}, "face": "RuAl(100)", "about": "Part of a network of reactions for the thermal atomic layer deposition of RuAl on itself. The slab was cut from the crystal at rev-vdW-DF2's lattice (a = 2.993 Å), and is 8.8 Å thick, with its lowest 57% of atoms held and Al outermost. In rev-vdW-DF2 it had the lowest surface energy of 8 endings of 5 low-index faces that aren't polar, each in its smallest cell, at chemical potentials midway between those of the film's equilibria with its two neighbouring solids. In rev-vdW-DF2's tests of this slab with Cl, CO and an adatom, a finer k-mesh than the energies' moved an energy of adsorption by up to 0.02 eV (0.9%), a wider cell (where the site was the same) by 0.02 eV (0.9%), and more held layers by 0.02 eV (1.2%), where the percentages are of those energies' mean size.", "method": "Plane-wave PAW DFT. rev-vdW-DF2 made the structures and vibrations, from starts that learned potentials proposed, and r²SCAN+rVV10, optB88-vdW and RPBE are single points on those structures. optB88-vdW is close kin to rev-vdW-DF2, so their agreement shows little, and RPBE has no dispersion, so it binds large fragments too weakly. A star marks what is adsorbed. Each fragment is alone in its cell on a clean face, where a film that grows is crowded and rough. Energies are electronic, with no zero-point energy unless they say so. The slab is Al72Ru54, with its lowest 72 atoms held, in a cell of 1.61 nm² by 27.5 Å, with a dipole correction. Its k-mesh is 2×2 shifted for structures and 3×3 for energies, which are extrapolated from a Gaussian smearing of 0.2 eV. Each energy had a search for lower electronic states. rev-vdW-DF2's also tested for a magnet, and the other methods have spin only where it found one. Free molecules and solids were relaxed in rev-vdW-DF2 too, in cells and meshes of their own, and each method has one cutoff for them and the slab. Atoms count as bonded within 1.22 times the sum of their covalent radii plus 0.1 Å, and hollows of different stacking aren't told apart. Wavenumbers are with the slab held still, so by the reduced mass the stretch of a bond to one of its atoms is too low, by up to about half where that atom is much the lighter.", "search": "The learned potential PET-MAD relaxed 112 starts, which were made by docking it at random sites. It then tried 96 changes to the lowest. Another learned potential relaxed 144 more starts. DFT relaxed 6 of the proposed structures. Its state came from none of those searches' starts, but from a second search or a saddle's descent.", "known_errors": ["Against 9 binding energies of H, O and small molecules on Ru, Rh and Ir, derived from measurements, the mean absolute error was 0.33 eV (29% of the mean size) in rev-vdW-DF2, 0.49 (43%) in r²SCAN+rVV10, 0.33 (29%) in optB88-vdW and 0.29 (25%) in RPBE. In rev-vdW-DF2, all of them were too strong. RPBE's error is mostly that of NH₃ and two alkanes, which it binds too weakly or not at all. In rev-vdW-DF2, 7 differences between them of over 0.2 eV (0.61 on average) were 25% off, and 100% had the right sign. So rev-vdW-DF2 missed our pass mark (0.2 eV and 25%, with differences under 50% off and 85% right in sign). Trends between faces are barely tested. No measured case had a halogen, a precursor or a large ligand, or was on Mo or a compound.", "In all 26 whole reactions that were checked against tabulated enthalpies (of metal halides, carbonyls and RuO₄), all four methods put the way from the gaseous precursor to the film too far uphill, by a mean 1.6 to 1.9 eV a molecule (47% to 57% of the mean size). Their spread doesn't show this error, and how it's shared among the steps is unknown.", "A random 75 early fragments were searched again, about three times as hard and from another seed. In rev-vdW-DF2 that found a state over 0.1 eV lower (3% of a mean formation energy) in 6 of them, by at most 0.8 eV. The larger ones among them had had about 50 to 65 starts on PET-MAD, where later ones have 112."], "first_starts_that_became_something_else_on_PET-MAD": {"Ru(CO)2* + acac*": 9, "Ru(CH3C(CH)O)(CH3C(O)CO)(CO)*": 1, "RuH(CH3C(O)CC(CH3)O)(CO)2*": 1}, "formation_energy_eV": {"reaction": "Ru(solid) + 7 CH4(g) + 4 H2O(g) → Ru(acac)(CO)2* + 14.5 H2(g)", "rev-vdW-DF2": 5.46, "r²SCAN+rVV10": 6.64, "optB88-vdW": 4.91, "RPBE": 7.81, "range": "2.90 eV, 47% of their mean size (1.73 eV without RPBE)", "signs": "agree"}, "in_rev-vdW-DF2": {"bonded": "Ru to 4 Al and 1 Ru; O to 1 Al (×2)", "bonds_to_the_slab_Å": {"Ru1–Al(s)": [2.55, 2.65, 2.65, 2.8], "Ru1–Ru(s)": [3.03], "O7–Al(s)": [1.84], "O15–Al(s)": [1.79]}, "own_bonds_Å": {"Ru1–C6": 2.25, "C2–C6": 1.52, "Ru1–O7": 2.3, "C6–O7": 1.35, "C6–C8": 1.47, "C8–C10": 1.37, "C10–C11": 1.51, "C10–O15": 1.34, "Ru1–C16": 1.88, "C16–O17": 1.18, "Ru1–C18": 1.89, "C18–O19": 1.18}, "bader_charge_e": -2.83, "bader_charges_e": {"Ru1": -0.42, "C2": 0.04, "C6": 0.53, "O7": -1.29, "C8": -0.05, "C10": 0.59, "C11": 0.01, "O15": -1.37, "C16": 0.7, "O17": -1.17, "C18": 0.69, "O19": -1.16}, "work_function_eV": {"clean": 3.39, "with_it": 4.07}, "d_band_centre_of_the_bonded_atoms_when_clean_eV": -1.23, "largest_move_of_a_slab_atom_Å": 0.22, "poses_and_their_eV_above_it_on_the_structures_mesh": [["Ru to 4 Al and 1 Ru; O to 1 Al (×2)", 0.0], ["Ru to 4 Al and 1 Ru; O to 1 Al (×2)", 0.09], ["Ru to 4 Al and 1 Ru; O to 1 Al (×2)", 0.27], ["Ru to 4 Al; O to 1 Al (×2)", 0.62]], "structure_Å": "Ru1 0.00 0.00 1.74; C2 0.39 -1.80 4.30; H3 -0.02 -1.10 5.03; H4 1.43 -1.54 4.09; H5 0.35 -2.81 4.74; C6 -0.43 -1.80 3.03; O7 0.22 -2.28 1.95; C8 -1.85 -2.12 3.22; H9 -2.37 -1.49 3.95; C10 -2.52 -3.24 2.81; C11 -3.88 -3.57 3.35; H12 -4.27 -2.77 4.00; H13 -4.60 -3.74 2.53; H14 -3.83 -4.51 3.92; O15 -2.01 -4.18 2.00; C16 -1.42 1.00 2.45; O17 -2.24 1.67 2.96; C18 1.56 0.65 2.59; O19 2.40 1.23 3.17; Ru(s) 0.01 -0.15 -1.28; Al(s) 2.08 -0.12 0.10; Al(s) -2.07 -0.16 0.10; Al(s) -0.01 -2.29 0.12; Al(s) 0.00 1.95 0.10; Al(s) -2.09 -4.35 0.21"}, "run_times": ["a search for a fragment's poses with the learned potential PET-MAD (145 atoms): 1,779 s on 16 vCPUs (AMD EPYC).", "relaxations with a learned potential, and not DFT (145 atoms): 35 s on one shared H100.", "rev-vdW-DF2 relaxation of a slab, 7 runs (126 to 145 atoms): 84 to 891 s each on 16 vCPUs (AMD EPYC, Intel Xeon).", "rev-vdW-DF2 single point on a slab, with a search for lower electronic states, 3 runs (126 to 145 atoms): 52 to 442 s each on 16 vCPUs (AMD EPYC).", "r²SCAN+rVV10 single point on a slab, with a search for lower electronic states, 2 runs (126 to 145 atoms): 325 to 517 s each on 16 vCPUs (AMD EPYC).", "optB88-vdW single point on a slab, with a search for lower electronic states, 2 runs (126 to 145 atoms): 91 to 107 s each on 16 vCPUs (AMD EPYC).", "RPBE single point on a slab, with a search for lower electronic states, 2 runs (126 to 145 atoms): 63 s each on 16 vCPUs (AMD EPYC).", "rev-vdW-DF2 force constants of an adsorbate by finite differences in the DFT code, 4 runs (145 atoms): 590 to 958 s each on 16 vCPUs (AMD EPYC, Intel Xeon)."]}